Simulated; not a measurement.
{"formula": "Ti3Zn5", "space_group": "Cmmm", "property": "magnetic ground state among collinear orders", "method": {"name": "r²SCAN", "program": "dft", "known_error": "On metals with no moment on V to Ni or in an f shell in our tests, it told rightly whether a magnet has a net moment or is an antiferromagnet in 4 of 7, gave moments to 7 of 18 that have no magnetic order, and made weak magnets' moments several times too large. Its competing phases and elements may have used any of our builds. Put on one zero, their energies agreed within 0.13 meV per atom in nine of ten, but about one magnetic run in fifty ended in another state."}, "notes": ["The moments are spins alone, and a site's is that within a sphere whose radius is about 0.4 of its atom's shortest bond.", "A label such as Ti1 counts that element's sites, in the structure's order.", "r²SCAN can give a metal moments that are too large, or that the real one lacks, and can choose the wrong order."], "caution": "Some of these results are doubtful; see the notes after them.", "structure": {"cell": {"a": 7.886, "b": 7.815, "c": 3.917}, "sites": [["Ti", "2a", 0, 0, 0], ["Ti", "4j", 0, 0.2503, 0.5], ["Zn", "2b", 0.5, 0, 0], ["Zn", "4e", 0.25, 0.25, 0], ["Zn", "4h", 0.2486, 0, 0.5]], "relaxed_in": "r²SCAN", "starting_structure": "a calculated one from the Alexandria database"}, "values": {"magnetic_order": "antiferromagnetic", "kind_of_order_is_decided_in_this_method": true, "net_moment_μB_per_formula_unit": 0.0, "site_moments_μB": {"Ti1": [0.82, -0.82], "Ti2": [0.63, -0.63]}, "list_of_orders": [{"order": "the ground state's order (spins opposed in none of the Ti1–Ti2 pairs at 2.77 Å, none of the Ti1–Ti1 pairs at 3.90 Å, none of the Ti2–Ti2 pairs at 3.90 Å, half at 3.94 Å and half of the Ti1–Ti2 pairs at 4.81 Å)", "energy_meV_per_magnetic_atom": -10.9}, {"order": "spins opposed in none of the Ti1–Ti2 pairs at 2.77 Å, none of the Ti1–Ti1 pairs at 3.90 Å, none of the Ti2–Ti2 pairs at 3.90 Å, half at 3.94 Å and all of the Ti1–Ti2 pairs at 4.81 Å", "energy_meV_per_magnetic_atom": -7.9}, {"order": "parallel spins", "energy_meV_per_magnetic_atom": 0}]}, "ground_state": {"method": "r²SCAN", "program": "dft", "energy_above_hull_meV_per_atom": 83}, "notes_on_the_results": {"notes": ["By their coarse meshes of k-points, the list's energies can be several meV off.", "Spins are parallel out to 2.77 Å, and opposed in 1/4 of the Ti2–Ti2 pairs at 3.91 Å and in none of the Ti1–Ti1 pairs at 3.92 Å. The spins form (110) layers 1.4 to 2.8 Å apart, three up and three down.", "This is the lowest state found from 14 collinear starts. The list's distances and energies, per Ti, are from rougher runs with fewer k-points, on the structure relaxed from parallel spins. With the two compared states relaxed and with the full k-points, this state lies 10.1 meV per Ti below parallel spins. The list leaves out further states, from +2.1 up."]}}